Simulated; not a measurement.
{"formula": "Ba8P3NCl4", "space_group": "R-3m", "property": "Bader charges", "method": {"name": "r²SCAN+rVV10, with Bader's analysis of the density", "program": "our DFT code", "known_error": "In our tests on over 100 crystals, our DFT code's and VASP's mean charges of an element differed by 0.01 e in the median, and by about 0.3 e at most, in perchlorates, where our DFT code's match a calculation with all the electrons."}, "notes": ["A Bader charge is not an oxidation state: in a salt it's usually smaller, and in an alloy it also counts how the atoms share the space.", "Our own script averages the atoms' charges, and gives any maximum of the density on a bond between two like atoms of a non-metal or metalloid to those atoms.", "The remaining notes are on the crystal's structure and ground state.", "The gap in r²SCAN+rVV10 is typically 20 to 30% too narrow, by our tests."], "values": {"mean_charges_e": {"Ba": 1.37, "P": -1.86, "N": -1.9, "Cl": -0.87}, "mean_basin_volumes_Å3": {"Ba": 29.3, "P": 41.0, "N": 25.7, "Cl": 36.4}}, "structure": {"cell": {"a": 9.012, "c": 22.571}, "sites": [["Ba", "6c", 0, 0, 0.2422], ["Ba", "18h", 0.1554, 0.8446, 0.5711], ["P", "9d", 0.5, 0, 0.5], ["N", "3b", 0, 0, 0.5], ["Cl", "3a", 0, 0, 0], ["Cl", "9e", 0.5, 0, 0]], "relaxed_in": "r²SCAN+rVV10", "starting_structure": "a calculated one from the Alexandria database"}, "ground_state": {"method": "r²SCAN+rVV10", "program": "our DFT code", "energy_above_hull_meV_per_atom": 39, "magnetic_order": "none"}, "run_times": {"this_property": ["Our DFT code, r²SCAN+rVV10 single point with Bader charges (16 atoms, 4×4×4 k-mesh): 43 s on 4 vCPUs (Intel Xeon)."]}}